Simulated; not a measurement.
{"formula": "Ni12CuAl3", "space_group": "P4/mmm", "property": "relaxed structure and formation energy", "method": {"name": "r²SCAN", "program": "dft", "known_error": "On magnetic metals in our tests, it missed measured formation enthalpies by 0.08 eV per atom and volumes by 2% on average. Its competing phases and elements may have used any of our builds. Put on one zero, their energies agreed within 0.13 meV per atom in nine of ten, but about one magnetic run in fifty ended in another state."}, "notes": ["A learned potential took the relaxation's first steps, and DFT finished it. No distortion of lower symmetry was looked for, except any that an order of spins or orbitals brings, so the crystal may be unstable against one.", "The hull is built from a list of measured and predicted phases of these elements, in the same method. Most of those were relaxed by a learned potential and then loosely by DFT, which in a few left the potential's cell as it was.", "In our tests the cohesive energies of 22 transition metals missed by 0.4 eV per atom on average, and a compound carries its elements' errors in proportion.", "The states at the Fermi level are averaged over about 0.1 eV.", "A label such as Ni1 counts that element's sites, in the structure's order.", "The formation energy is relative to ferromagnetic fcc Ni, fcc Cu and fcc Al.", "Our list of phases has no other structure of this formula, so none was compared.", "r²SCAN can give a metal moments that are too large, or that the real one lacks, and can choose the wrong order."], "structure": {"cell": {"a": 3.517, "c": 14.103}, "sites": [["Ni", "1a", 0, 0, 0], ["Ni", "1b", 0, 0, 0.5], ["Ni", "2g", 0, 0, 0.2492], ["Ni", "4i", 0, 0.5, 0.1237], ["Ni", "4i", 0, 0.5, 0.3744], ["Cu", "1c", 0.5, 0.5, 0], ["Al", "1d", 0.5, 0.5, 0.5], ["Al", "2h", 0.5, 0.5, 0.2488]], "relaxed_in": "r²SCAN", "before_relaxation": {"source": "a calculated one from the Alexandria database", "space_group": "P4/mmm", "cell": {"a": 3.562, "c": 14.207}, "sites": [["Ni", "1a", 0, 0, 0], ["Ni", "1b", 0, 0, 0.5], ["Ni", "2g", 0, 0, 0.2494], ["Ni", "4i", 0, 0.5, 0.1242], ["Ni", "4i", 0, 0.5, 0.3746], ["Cu", "1c", 0.5, 0.5, 0], ["Al", "1d", 0.5, 0.5, 0.5], ["Al", "2h", 0.5, 0.5, 0.2496]]}}, "values": {"formation_energy_eV_per_atom": -0.299, "energy_above_hull_meV_per_atom": 20, "cohesive_energy_eV_per_atom": 4.71, "band_gap_eV": 0.0, "states_at_fermi_level_per_eV_per_atom": 0.64, "unenhanced_sommerfeld_coefficient_mJ_per_K2_per_mol_of_atoms": 1.5, "density_g_per_cm3": 8.08, "volume_Å3_per_atom": 10.9, "magnetic_order": "ferromagnetic", "kind_of_order_is_decided_in_this_method": true, "net_moment_μB_per_formula_unit": 4.75, "dimensions_of_bonding": 3, "is_polar": false, "nearest_neighbours_Å": {"Ni–Cu": 2.48, "Ni–Ni": 2.48, "Ni–Al": 2.49}, "neighbours": {"Ni1": "8 Ni at 2.48 Å and 4 Cu at 2.49 Å [cuboctahedron]", "Ni2, Ni3 and Ni5": "4 Al at 2.49 to 2.50 Å and 8 Ni at 2.49 to 2.50 Å [cuboctahedron]", "Ni4": "8 Ni (2 at 2.48, 4 at 2.49 and 2 at 2.50 Å), 2 Cu at 2.48 Å and 2 Al at 2.49 Å [cuboctahedron]", "Cu": "12 Ni (8 at 2.48 and 4 at 2.49 Å) [cuboctahedron]", "Al1 and Al2": "12 Ni at 2.49 to 2.50 Å [cuboctahedron]"}, "shortest_distances_of_other_pairs_Å": {"Cu–Al": 3.51, "Cu–Cu": 3.52, "Al–Al": 3.52}, "lowest_mixture_of_other_formulas": [{"formula": "Ni3Al", "space_group": "Pm-3m", "share_of_atoms": 0.75, "formation_energy_eV_per_atom": -0.424, "structure_is_from": "the Materials Project"}, {"formula": "Ni", "share_of_atoms": 0.188}, {"formula": "Cu", "share_of_atoms": 0.062}], "energy_above_that_mixture_meV_per_atom": 20}, "notes_on_the_results": {"notes": ["The relaxed crystal is itself among the listed phases, one from Alexandria."]}, "run_times": {"relaxation_and_ground_state": ["The learned potential PET-OMat, first guess at the structure, which DFT may not use (16 atoms): 11 s on 4 vCPUs (AMD EPYC).", "r²SCAN single point, 13 runs (16 atoms): from 20 s (50 k-points, spin-polarised) to 2.6 min (256 k-points, spin-polarised, light settings) on 4 vCPUs (Intel Xeon), summing to 12 min.", "r²SCAN single point, 3 runs (16 atoms): from 14 s (1,176 k-points) to 62 s (1,176 k-points, spin-polarised) on 16 vCPUs, summing to 1.7 min.", "r²SCAN relaxation (16 atoms, 256 k-points, spin-polarised, 5 steps): 25 s on 16 vCPUs (Intel Xeon).", "r²SCAN single point with band energies (16 atoms, 1,176 k-points, bands at 141 k-points, spin-polarised): 74 s on 16 vCPUs (Intel Xeon).", "Together these used 1.7 vCPU-hours."]}}